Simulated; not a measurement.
{"formula": "LiMg(NH3)2(BH4)3", "space_group": "P6_3/m", "property": "spin–orbit splittings at the band edges", "method": {"name": "r²SCAN with spin–orbit coupling", "program": "dft", "known_error": "In our tests on 11 semiconductors with no atom heavier than tellurium, r²SCAN's split-off energies were typically 5% under the measured ones (in Carrier and Wei, arXiv:cond-mat/0403409), while its gaps are usually too narrow, and its spin splittings have had only one test against measurement (Sakano et al., arXiv:1205.3005)."}, "notes": ["The bands, and so the gap, were made self-consistent with spin–orbit coupling, with no atom moved.", "The crystal has an inversion, which with time reversal keeps every level twofold, so no band's spins are split.", "The remaining notes are on the crystal's structure and ground state.", "The gap in r²SCAN is typically 20 to 30% too narrow, by our tests."], "structure": {"cell": {"a": 7.776, "c": 7.846}, "sites": [["Li", "2b", 0, 0, 0], ["Mg", "2c", "1/3", "2/3", 0.25], ["B", "6h", 0.0566, 0.3061, 0.25], ["N", "4f", "1/3", "2/3", 0.5205], ["H", "6h", 0.0313, 0.4497, 0.25], ["H", "6h", 0.1247, 0.7675, 0.25], ["H", "12i", 0.0223, 0.7882, 0.6216], ["H", "12i", 0.2271, 0.6922, 0.5698]], "relaxed_in": "r²SCAN", "starting_structure": "a calculated one from the Alexandria database"}, "values": {"r²SCAN_gap_without_the_coupling_eV": 6.99, "r²SCAN_gap_with_the_coupling_eV": 6.99, "valence_top_at": "Γ", "conduction_bottom_at": "Γ", "valence_spin_splitting_meV": 0, "valence_spin_splitting_coefficient_α_eV_Å": 0, "conduction_spin_splitting_meV": 0, "conduction_spin_splitting_coefficient_α_eV_Å": 0}, "ground_state": {"method": "r²SCAN", "program": "dft", "energy_above_hull_meV_per_atom": 0, "magnetic_order": "none"}, "notes_on_the_results": {"notes": ["Without the coupling, neither edge is a threefold level that lies clear of the other bands, so no split-off energy is given."]}, "run_times": {"this_property": ["r²SCAN+SOC single point with band energies (50 atoms, 3×3×3 k-mesh, with a search for the band edges over many further k-points): 24 s on 16 vCPUs (Intel Xeon)."]}}